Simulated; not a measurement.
{"formula": "SrGeO2S", "space_group": "Cmcm", "property": "Bader charges", "method": {"name": "r²SCAN, with Bader's analysis of the density", "program": "our DFT code", "known_error": "In our tests on over 100 crystals, our DFT code's and VASP's mean charges of an element differed by 0.01 e in the median, and by about 0.3 e at most, in perchlorates, where our DFT code's match a calculation with all the electrons."}, "notes": ["A Bader charge is not an oxidation state: in a salt it's usually smaller, and in an alloy it also counts how the atoms share the space.", "Our own script averages the atoms' charges, and gives any maximum of the density on a bond between two like atoms of a non-metal or metalloid to those atoms.", "The remaining notes are on the crystal's structure and ground state.", "The gap in r²SCAN is typically 20 to 30% too narrow, by our tests."], "values": {"mean_charges_e": {"Sr": 1.63, "Ge": 2.22, "O": -1.33, "S": -1.19}, "mean_basin_volumes_Å3": {"Sr": 18.1, "Ge": 8.2, "O": 15.3, "S": 32.5}}, "structure": {"cell": {"a": 5.899, "b": 11.498, "c": 5.277}, "sites": [["Sr", "4c", 0, 0.1374, 0.25], ["Ge", "4c", 0, 0.5385, 0.25], ["O", "8e", 0.2892, 0, 0], ["S", "4c", 0, 0.7307, 0.25]], "relaxed_in": "r²SCAN", "starting_structure": "a calculated one from the Alexandria database"}, "ground_state": {"method": "r²SCAN", "program": "our DFT code", "energy_above_hull_meV_per_atom": 82, "magnetic_order": "none"}, "run_times": {"this_property": ["Our DFT code, r²SCAN single point with Bader charges (10 atoms, 240 k-points): 23 s on 4 vCPUs (Intel Xeon)."]}}